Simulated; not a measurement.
{"material": "amorphous SiO₂/largely crystalline HfO₂ with an oxide layer of 75% Sn and 25% Mg", "family": "dipole layers between amorphous silica and largely crystalline hafnia", "design": {"dopant": "Sn", "codopant": "Mg", "share": 25}, "added_cations_1e14_per_cm2": {"Mg": 1.81, "Sn": 5.44}, "method": "Learned potentials made this structure. NEP89 quenched the two films, and PET-MAD relaxed them, and then, with every mass set to 25 u, melted the middle of the stack at 5000 K, held it at 3200 K for 4.5 ps, cooled it to 1400 K in 9 ps and then to 100 K, and relaxed it. r²SCAN at 500 eV (PAW, Γ point, dipole correction) then relaxed it for up to 12 steps, towards 0.12 eV/Å. Atoms tagged 0 stayed where the potentials put them, and those tagged 2 moved as one body. The undoped stacks' and crystalline oxides' values were calculated beforehand in the DFT code, with the same PAW files. A threshold shift is the vacuum step of a blank, which is the same stack with a layer of HfO₂, less this stack's.", "check_against_measurements": "This method missed its check: for six elements, differences between mean shifts were 0.32 V off, where 0.25 was allowed and predicting no change gives 0.44. That supports a large change's direction, and not its size. The other quantities are unchecked. No measured shift was compared for Sn.", "limits": "There is no silicon channel, gate metal or fixed charge, and the layer was put at the interface by hand. The potentials have no explicit long-range electrostatics. PET-MAD's energies favour large dipoles more than r²SCAN's do, so it probably exaggerates differences between layers. The slab's free faces can set its gap. The melt's height is fixed by an assumed volume for each oxide, which the added thickness mostly repeats.", "note": "This is one small glass. Its step scatters from glass to glass by 0.6 to 1.2 V, depending on the layer, so only the mean of many is a prediction. A state's shares are as the DFT code divides it among the atoms, and another division would give other shares.", "zero_of_the_shifts": "The blank only adds HfO₂ to HfO₂, which should shift nothing, yet its vacuum step lies 0.26 ± 0.05 V from that of the stack with no layer, for an unknown cause. So the zero of these shifts is unsure by about that much, and those from the blank were mostly more negative than the measured ones. This layer's mean shift is negative from the blank and positive from the stack with no layer, so the calculation doesn't show which way it moves a threshold.", "threshold_shift_of_all_cells_V": {"mean": -0.098, "standard_error": 0.077, "cells": 116, "mean_from_the_stack_with_no_layer": 0.179}, "r2SCAN": {"vacuum_step_hafnia_less_silica_eV": 0.374, "slab_gap_eV": 2.15, "highest_filled_state_shares": {"O": 0.96, "Si": 0.0, "Hf": 0.04, "Sn": 0.0, "Mg": 0.0}, "lowest_empty_state_shares": {"O": 0.6, "Si": 0.04, "Hf": 0.04, "Sn": 0.32, "Mg": 0.01}, "threshold_shift_V": -1.122, "largest_force_left_eV_per_angstrom": 2.258, "dopants": {"Mg": {"effective_coordination_number": 4.46, "oxygen_bond_angstrom": 2.077, "share_of_its_oxygens_on_Si": 0.56, "share_of_its_oxygens_on_Hf": 0.56}, "Sn": {"effective_coordination_number": 4.56, "oxygen_bond_angstrom": 2.003, "share_of_its_oxygens_on_Si": 0.2, "share_of_its_oxygens_on_Hf": 0.76}}, "Si_O_Si_bridges": 43, "oxygens_on_one_Si": 10, "O_O_bonds": 0}, "structure_from_the_learned_potentials": {"cell_angstrom": [10.5, 10.5, 29.0], "elements": "O Si Si O Si Si O O O O O O O O Si Si O Si O O Si O Si O O O O O O O O O Si Si Si Si O Si O O O O O O O O O Si Si Si O O Si O Si Si Si O O Si O Si O O O O O O O O Si O O O O Hf O Hf Hf O O Hf O O Hf O O O O O O O O O Hf O O O O Hf Hf O Hf Hf Hf O O Hf O Hf O O Hf Hf Hf O Hf O Hf Hf O Hf O O O O O O O O O O O O Hf O O Hf O O Hf Hf O O Sn O O Sn O O O O O O O O O Mg O O O Sn Sn Sn Mg Sn", "tags": "0011110101001001111010101000011110000011100111111000010001011110000010012121122121112112222211121212122112222122222112121111111221211112222112121111111111111111111111", "positions_angstrom": [[3.792, 8.636, 7.639], [7.759, 6.128, 5.906], [9.796, 0.909, 9.294], [7.402, 9.331, 11.38], [10.486, 8.668, 8.843], [1.666, 10.059, 10.698], [2.529, 9.743, 5.71], [4.081, 5.184, 9.806], [0.84, 8.974, 7.513], [9.685, 7.292, 9.026], [9.82, 1.981, 8.042], [0.315, 0.647, 6.022], [1.066, 8.706, 10.034], [5.934, 2.507, 5.616], [5.158, 8.145, 8.38], [8.383, 0.141, 11.663], [8.28, 3.696, 11.896], [3.153, 1.24, 9.063], [3.681, 3.82, 11.904], [5.305, 6.587, 7.998], [0.391, 9.403, 13.114], [7.894, 6.068, 7.517], [4.521, 5.083, 11.366], [7.062, 10.428, 5.57], [6.641, 2.965, 9.694], [6.581, 5.103, 5.458], [7.075, 1.338, 7.768], [5.059, 8.904, 5.333], [7.426, 7.683, 5.497], [5.274, 8.443, 9.942], [2.957, 0.55, 15.032], [6.023, 0.514, 10.239], [7.42, 4.08, 10.572], [0.003, 4.905, 6.045], [1.467, 10.311, 6.795], [2.9, 5.617, 5.839], [6.392, 8.9, 7.638], [5.436, 4.038, 5.923], [9.189, 5.745, 13.442], [6.18, 4.841, 11.35], [8.677, 1.189, 10.44], [0.161, 3.307, 5.892], [8.515, 2.015, 5.719], [1.011, 4.082, 11.392], [4.136, 8.714, 14.63], [0.67, 0.768, 10.158], [2.71, 2.549, 9.908], [6.832, 1.51, 14.021], [6.1, 1.577, 9.034], [7.073, 1.446, 6.149], [10.377, 5.223, 7.644], [4.625, 1.343, 8.347], [3.629, 8.592, 6.003], [8.484, 4.98, 9.694], [6.535, 8.962, 5.999], [9.963, 1.967, 6.422], [4.356, 5.309, 8.263], [1.756, 9.713, 12.263], [9.2, 5.596, 5.324], [2.326, 3.057, 11.452], [3.116, 10.482, 10.113], [5.808, 9.578, 10.972], [9.42, 9.894, 8.82], [1.372, 5.433, 5.371], [4.016, 4.548, 5.252], [2.956, 5.472, 7.464], [5.168, 4.098, 7.538], [2.117, 0.875, 7.868], [7.525, 2.78, 14.692], [3.246, 7.139, 5.431], [9.157, 5.873, 8.497], [7.899, 0.963, 12.914], [4.343, 7.468, 23.748], [0.679, 5.546, 15.731], [0.846, 10.282, 23.703], [6.089, 10.093, 19.522], [4.314, 9.244, 20.065], [0.845, 3.663, 22.213], [4.346, 8.914, 22.226], [9.679, 3.668, 17.746], [6.097, 5.078, 21.732], [2.351, 9.842, 19.333], [7.066, 3.568, 17.18], [0.404, 1.615, 16.28], [4.344, 3.662, 22.215], [6.35, 0.122, 14.892], [0.854, 8.345, 15.922], [6.097, 10.327, 21.742], [0.844, 5.028, 23.688], [7.843, 10.282, 23.703], [7.847, 5.029, 23.688], [2.595, 5.076, 21.732], [7.88, 3.859, 20.035], [6.816, 7.01, 13.045], [9.919, 6.902, 15.213], [7.842, 2.224, 23.744], [0.342, 10.468, 14.307], [7.842, 7.469, 23.747], [3.133, 9.276, 17.645], [6.094, 6.324, 23.318], [2.585, 3.12, 19.4], [4.343, 2.222, 23.746], [0.845, 8.916, 22.228], [10.255, 10.144, 16.357], [5.072, 6.968, 13.974], [2.596, 2.548, 21.931], [9.595, 7.801, 21.937], [7.845, 8.915, 22.227], [9.594, 10.328, 21.747], [6.242, 3.44, 19.004], [6.094, 7.801, 21.935], [2.594, 10.329, 21.744], [9.594, 6.323, 23.318], [9.593, 1.081, 23.327], [2.594, 6.324, 23.318], [0.834, 3.817, 20.078], [9.636, 4.668, 19.399], [0.845, 2.224, 23.743], [9.626, 8.542, 19.176], [6.094, 1.077, 23.325], [9.658, 6.577, 19.039], [2.824, 8.139, 16.116], [0.09, 7.855, 13.374], [0.433, 9.967, 18.232], [2.905, 6.563, 17.464], [8.507, 0.705, 16.388], [5.649, 5.431, 18.211], [9.594, 2.549, 21.933], [4.349, 10.28, 23.7], [7.856, 9.109, 20.033], [4.346, 5.028, 23.689], [2.845, 3.85, 17.671], [8.611, 8.665, 14.759], [6.153, 9.52, 17.704], [9.041, 2.642, 16.154], [9.596, 5.076, 21.731], [6.093, 2.549, 21.932], [7.844, 3.663, 22.214], [2.595, 7.802, 21.936], [4.404, 3.678, 20.033], [1.553, 1.873, 14.557], [2.595, 1.079, 23.326], [8.922, 8.698, 17.283], [0.845, 7.468, 23.747], [2.503, 4.965, 16.087], [2.529, 1.248, 19.179], [8.492, 5.861, 16.097], [4.081, 6.434, 19.166], [4.897, 9.563, 12.262], [9.678, 9.75, 12.032], [2.553, 3.487, 14.827], [6.102, 7.436, 15.897], [4.231, 6.357, 12.239], [5.789, 5.113, 14.67], [5.382, 1.764, 13.336], [3.34, 6.404, 15.01], [0.92, 8.667, 20.189], [7.239, 5.048, 13.326], [1.924, 1.922, 12.505], [10.184, 2.973, 14.279], [6.094, 1.505, 19.143], [7.226, 9.146, 16.134], [6.617, 5.486, 16.442], [4.464, 0.064, 13.937], [8.454, 7.946, 12.861], [10.079, 4.146, 12.734]]}, "structure_after_r2SCAN": {"cell_angstrom": [10.5, 10.5, 29.0], "elements": "O Si Si O Si Si O O O O O O O O Si Si O Si O O Si O Si O O O O O O O O O Si Si Si Si O Si O O O O O O O O O Si Si Si O O Si O Si Si Si O O Si O Si O O O O O O O O Si O O O O Hf O Hf Hf O O Hf O O Hf O O O O O O O O O Hf O O O O Hf Hf O Hf Hf Hf O O Hf O Hf O O Hf Hf Hf O Hf O Hf Hf O Hf O O O O O O O O O O O O Hf O O Hf O O Hf Hf O O Sn O O Sn O O O O O O O O O Mg O O O Sn Sn Sn Mg Sn", "tags": "0011110101001001111010101000011110000011100111111000010001011110000010012121122121112112222211121212122112222122222112121111111221211112222112121111111111111111111111", "positions_angstrom": [[3.792, 8.636, 7.639], [7.759, 6.128, 5.906], [9.811, 0.939, 9.31], [7.481, 9.431, 11.393], [10.483, 8.68, 8.846], [1.697, 10.078, 10.676], [2.529, 9.743, 5.71], [4.058, 5.266, 9.813], [0.84, 8.974, 7.513], [9.678, 7.305, 9.023], [9.82, 1.981, 8.042], [0.315, 0.647, 6.022], [1.065, 8.728, 10.043], [5.934, 2.507, 5.616], [5.158, 8.145, 8.38], [8.441, 0.25, 11.708], [8.3, 3.701, 11.908], [3.158, 1.252, 9.042], [3.824, 3.794, 11.841], [5.305, 6.587, 7.998], [0.498, 9.458, 13.117], [7.894, 6.068, 7.517], [4.586, 5.131, 11.338], [7.062, 10.428, 5.57], [6.624, 2.998, 9.69], [6.581, 5.103, 5.458], [7.075, 1.338, 7.768], [5.059, 8.904, 5.333], [7.426, 7.683, 5.497], [5.318, 8.492, 9.951], [3.093, 0.564, 15.063], [6.046, 0.576, 10.262], [7.453, 4.086, 10.561], [0.003, 4.905, 6.045], [1.467, 10.311, 6.795], [2.9, 5.617, 5.839], [6.392, 8.9, 7.638], [5.436, 4.038, 5.923], [9.337, 5.716, 13.51], [6.241, 4.939, 11.293], [8.716, 1.266, 10.47], [0.161, 3.307, 5.892], [8.515, 2.015, 5.719], [1.116, 4.112, 11.431], [4.346, 8.853, 14.679], [0.691, 0.793, 10.178], [2.718, 2.583, 9.856], [6.991, 1.6, 14.176], [6.099, 1.601, 9.021], [7.073, 1.446, 6.149], [10.377, 5.223, 7.644], [4.625, 1.343, 8.347], [3.629, 8.592, 6.003], [8.548, 4.962, 9.706], [6.535, 8.962, 5.999], [9.963, 1.967, 6.422], [4.356, 5.309, 8.263], [1.842, 9.733, 12.246], [9.2, 5.596, 5.324], [2.426, 3.085, 11.413], [3.146, 10.501, 10.098], [5.872, 9.634, 10.97], [9.43, 9.923, 8.855], [1.372, 5.433, 5.371], [4.016, 4.548, 5.252], [2.956, 5.472, 7.464], [5.168, 4.098, 7.538], [2.117, 0.875, 7.868], [7.719, 2.85, 14.848], [3.246, 7.139, 5.431], [9.157, 5.873, 8.497], [7.972, 1.03, 12.998], [4.706, 7.525, 23.759], [0.866, 5.551, 15.828], [1.208, 10.339, 23.714], [6.665, 10.389, 19.635], [4.765, 9.203, 20.023], [1.208, 3.719, 22.224], [4.708, 8.971, 22.237], [9.687, 3.76, 17.737], [6.46, 5.134, 21.743], [2.47, 10.137, 19.247], [6.761, 3.897, 17.293], [0.616, 1.67, 16.254], [4.707, 3.718, 22.227], [6.497, 0.204, 15.043], [1.045, 8.405, 15.964], [6.46, 10.384, 21.753], [1.207, 5.085, 23.7], [8.205, 10.339, 23.714], [8.21, 5.086, 23.7], [2.958, 5.133, 21.744], [8.238, 4.025, 20.095], [6.946, 7.129, 13.026], [10.114, 6.906, 15.189], [8.205, 2.281, 23.755], [0.516, 10.506, 14.329], [8.205, 7.526, 23.758], [3.526, 9.471, 17.695], [6.457, 6.381, 23.33], [2.911, 3.388, 19.404], [4.706, 2.279, 23.758], [1.208, 8.973, 22.24], [10.439, 10.213, 16.372], [5.192, 7.094, 13.958], [2.958, 2.604, 21.942], [9.958, 7.858, 21.948], [8.207, 8.972, 22.238], [9.956, 10.385, 21.758], [6.542, 3.693, 19.202], [6.457, 7.858, 21.947], [2.957, 10.385, 21.755], [9.957, 6.38, 23.33], [9.956, 1.138, 23.339], [2.957, 6.381, 23.33], [1.122, 3.921, 20.044], [9.939, 4.788, 19.459], [1.207, 2.281, 23.754], [9.978, 8.622, 19.262], [6.457, 1.134, 23.336], [10.015, 6.688, 19.039], [3.018, 8.38, 16.123], [0.178, 7.908, 13.374], [0.73, 10.176, 18.234], [3.54, 6.946, 17.586], [8.698, 0.742, 16.406], [6.068, 6.068, 18.478], [9.956, 2.606, 21.944], [4.711, 10.337, 23.711], [8.254, 9.286, 20.053], [4.708, 5.085, 23.7], [3.04, 4.084, 17.621], [8.797, 8.689, 14.899], [6.185, 9.336, 17.903], [9.344, 2.692, 16.158], [9.958, 5.133, 21.742], [6.456, 2.606, 21.943], [8.206, 3.72, 22.225], [2.958, 7.859, 21.947], [4.745, 3.657, 20.093], [1.758, 1.93, 14.501], [2.957, 1.136, 23.337], [9.162, 8.871, 17.418], [1.207, 7.525, 23.758], [2.739, 5.001, 15.936], [2.883, 1.49, 19.154], [8.68, 6.008, 16.192], [5.039, 7.776, 18.454], [5.027, 9.656, 12.317], [9.733, 9.853, 12.122], [2.763, 3.592, 14.634], [6.234, 7.58, 15.957], [4.286, 6.36, 12.3], [5.916, 5.297, 14.679], [5.545, 1.898, 13.507], [3.399, 6.604, 15.03], [1.308, 8.764, 20.161], [7.338, 5.169, 13.283], [2.095, 1.914, 12.464], [10.396, 3.014, 14.243], [6.809, 1.704, 19.146], [7.447, 9.3, 16.326], [6.79, 5.66, 16.434], [4.666, 0.189, 13.987], [8.529, 8.192, 12.95], [10.098, 4.116, 12.66]]}, "run_times": ["melt and quench of 2 cells with the learned potential PET-MAD, 64 runs (166 atoms): 2,126 to 6,181 s each on 4 vCPUs (AMD EPYC, Intel Xeon).", "r²SCAN relaxation, 127 runs (166 atoms): 137 to 1,280 s each on 16 vCPUs (AMD EPYC, Intel Xeon).", "HSE06 single point, 4 runs (166 atoms): 487 to 764 s each on 16 vCPUs (AMD EPYC, Intel Xeon)."]}